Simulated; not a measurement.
{"formula": "Pa2CTe2", "space_group": "C2/m", "property": "band gap", "method": {"name": "HSE06, without phonons or spin–orbit coupling", "program": "dft", "known_error": "In our tests HSE06 left no gap in two magnets that are measured to have one of about 1 eV or more."}, "notes": ["The calculation keeps the crystal's symmetry, so it could miss a gap that needs orbitals or charges to order, or atoms to pair.", "The remaining notes are on the crystal's structure and ground state.", "Few compounds of Pa have been made, so a missing competing phase is likelier than usual.", "A partly filled 5f shell has several states in r²SCAN, and a calculation can end in one that is up to 0.1 eV per atom above the lowest, with another gap and another ranking of the magnetic orders. In our tests, r²SCAN's volumes for metals with moments on uranium, plutonium or americium ran from 6% too small to 15% too large.", "The ground state's moments on protactinium are the spins alone, without the orbital moments that spin–orbit coupling brings. The real moments on protactinium, and their order, may be quite different, and in many such metals they vanish.", "DFT can miss strong correlation in the 5f bands of protactinium, so the real states at the Fermi level may be quite different.", "r²SCAN can give a metal moments that are too large, or that the real one lacks, and can choose the wrong order."], "structure": {"cell": {"a": 13.459, "b": 3.938, "c": 11.54, "beta": 124.44}, "sites": [["Pa", "4i", 0.0277, 0, 0.17], ["Pa", "4i", 0.1775, 0, 0.5663], ["C", "4i", 0.2082, 0, 0.3855], ["Te", "4i", 0.3342, 0, 0.9109], ["Te", "4i", 0.4628, 0, 0.3304]], "relaxed_in": "r²SCAN", "starting_structure": "a calculated one from the Open Quantum Materials Database"}, "values": {"band_gap_eV": 0.0, "sizes_of_the_largest_moments_within_atomic_spheres_μB": {"Pa": 0.72}}, "ground_state": {"method": "r²SCAN", "program": "dft", "energy_above_hull_meV_per_atom": 0, "band_gap_eV": 0.0, "band_gap_with_spin_orbit_eV": 0.0, "magnetic_order": "antiferromagnetic"}, "notes_on_the_results": {"notes": ["The bands touch, cross or nearly do, so any gap is under 0.05 eV.", "The band edges aren't followed once the gap has closed, so how far the bands overlap or have crossed is unknown.", "The remaining notes are on the crystal's structure and ground state.", "Spin–orbit coupling takes the ground state's density of states at the Fermi level from 0.32 to 0.40 per eV per atom."]}, "run_times": {"this_property": ["HSE06 single point with band energies (20 atoms, 36 k-points, bands at 10 k-points, spin-polarised): 6.0 h on 32 vCPUs (Intel Xeon).", "PBEsol+U single point, with its SCF unconverged (20 atoms, 8 k-points, spin-polarised): 7.4 min on 4 vCPUs (Intel Xeon).", "PBEsol+U single point, 3 runs (20 atoms, 8 k-points, spin-polarised): 67 s to 8.7 min each on 4 vCPUs, summing to 12 min.", "PBEsol+U search for the lowest filling of the orbitals (20 atoms, 8 k-points, spin-polarised, light settings): 14 min on 4 vCPUs (Intel Xeon).", "HSE06 single point with band energies, unfinished (20 atoms, 36 k-points, bands at 10 k-points, spin-polarised): 10 h on 32 vCPUs (Intel Xeon).", "Together these used 515 vCPU-hours."]}}